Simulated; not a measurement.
{"formula": "CaTe", "space_group": "Fm-3m", "property": "the gap in a hybrid that is tuned to an exact condition in this crystal", "method": {"name": "an optimally tuned hybrid, starting from the crystal as relaxed in r²SCAN+rVV10", "program": "Our DFT code; Quantum ESPRESSO 7.5 and the patched development version 8.0dev_s227 for the tuning; Wannier90 4.0.3", "run_in": "an optimally tuned hybrid with spin–orbit coupling", "in_general": "It is a PBE-based variant of Wing et al.'s hybrid (arXiv:2012.03278). Exact exchange has a share 1/ε∞ at long range. At short range it is tuned until removing an electron from a valence Wannier function costs its level's depth. Elements beyond Ni bring spin–orbit coupling. On 16 simple solids' measured cells, ours missed measured gaps by 0.13 eV on average, 0.4 at worst, allowing for omitted zero-point motion. Quantum ESPRESSO gives the energies, Wannier90 the function, pydefect the images' term and our DFT code the bands. Our own scripts find the share and the function's level and spread, and take spin–orbit coupling and off-mesh edges from a simpler hybrid.", "caveats": ["With r²SCAN's permittivity in place of a hybrid's, this version's gaps lay 0.1 eV under the published method's on average in 16 solids, and 0.3 eV under at most."]}, "notes": ["The crystal as relaxed in r²SCAN+rVV10 was calculated, with no atom moved, in a hybrid based on PBE whose share of exact exchange changes smoothly with the distance between electrons, from one value to another, and is half-way at 1.3 Å. That distance, set by a range parameter of 0.2 per bohr, is held fixed. Quantum ESPRESSO and Wannier90 tuned the share, and our DFT code gave the bands.", "The share at short range was tuned on a Wannier function of the topmost isolated valence bands (3 per formula unit), the one whose mean level was highest in a first trial. Its centre is at Te, and its spread is 2.99 Å²."], "structure": {"cell": {"a": 6.348}, "sites": [["Ca", "4a", 0, 0, 0], ["Te", "4b", 0.5, 0.5, 0.5]], "relaxed_in": "r²SCAN+rVV10", "starting_structure": "a measured one from the Crystallography Open Database"}, "values": {"band_gap_by_the_optimally_tuned_hybrid_in_eV": 2.62, "excess_of_the_least_direct_gap_over_the_band_gap_by_the_optimally_tuned_hybrid_in_eV": 1.33, "tuned_share_of_exact_exchange_at_short_range_in_%": 39.5, "spread_of_the_Wannier_function_that_it's_tuned_on_in_Å²": 2.99}, "notes_on_the_results": {"notes": ["At long range the share is 16.9%, the inverse of the electronic permittivity, which by perturbation theory in r²SCAN is 5.92.", "In exact theory, taking an electron out of the highest filled level costs just that level's depth. A solid's bands are too spread out to show whether a hybrid obeys this, so it is asked of the function. In a cell of 26 atoms, with 0.37 eV added for the hole's periodic images, taking the electron out cost 0.17 eV more than the depth at a share of 27%, and 0.03 eV more than the depth at a share of 37%. A straight line through those gives the tuned share, 39.5%. An error of a tenth in the images' term would move that by 2.8 points.", "Band gap in the tuned hybrid, with spin–orbit coupling: 2.62 eV, indirect, from Γ to X. The least direct gap is 3.95 eV, at X. Without the coupling the band gap is 2.94 eV."]}, "run_times": {"this_calculation": ["Our DFT code, r²SCAN DFPT permittivity and Born charges with their ground state (2 atoms, 5×5×5 k-mesh, 6×6×6 k-mesh for the field's response in a reduced basis): 17 s on 4 vCPUs (AMD EPYC).", "pydefect, image-charge correction: 2 s on 4 vCPUs (AMD EPYC).", "Our DFT code, PBE-based global hybrid single point with band energies (2 atoms, 5×5×5 k-mesh, bands at 1 k-point): 3 s on 16 vCPUs (AMD EPYC).", "Our DFT code, range-separated hybrid single point (2 atoms, 5×5×5 k-mesh): 3 s on 16 vCPUs (AMD EPYC).", "Our DFT code, r²SCAN+SOC single point with band energies (2 atoms, 5×5×5 k-mesh, with a search for the band edges over many further k-points): 6 s on 4 vCPUs (AMD EPYC).", "Our DFT code, PBE-based global hybrid+SOC single point with band energies (2 atoms, 5×5×5 k-mesh, bands at 1 k-point): 11 s on 16 vCPUs (AMD EPYC)."]}}